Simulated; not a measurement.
{"subject": "Diffusion of Pb along the coincidence interface of Ru(0001) with Ti-terminated TiN(111)", "series": ["Solutes and the host's own atoms diffusing along the coincidence interface of Ru(0001) with Ti-terminated TiN(111), in which the moving element changes", "Diffusion of Pb along interfaces of Ru (hcp), in which the liner or cap changes"], "method": "Plane-wave PAW r²SCAN, at a cutoff of 510 eV, with no spin–orbit coupling, zero-point energy, tunnelling or entropy. The periodic cell has 187 sites and one defect, 10.8 Å from its images. Its size is fixed, as are the atoms at its second interface, 12.9 Å away through the Ru and 9.5 Å on the other side. The perfect crystal's cell has 96 sites, and meshes that are about as dense. A learned potential proposed the defect's forms and the hops between them, some of several atoms at once, from 4.5 Å into the Ru, where heights are negative, to 1.0 Å beyond the interface. The guest wasn't tried on the sites of the TiN or inside that, where it may lie lower. An optimiser of ours then relaxed on r²SCAN's forces the forms that might be lowest, and the forms and saddles of the lowest routes, aiming at 0.03 eV/Å, on 4 k-points and with a Gaussian smearing of 0.25 eV. Those runs had no spin. It passed by those of the host's hops that the potential, corrected by the case's DFT results, put about 0.3 eV or more under their route's top. Hops in which atoms pass from site to site in a ring round the cell were left out. Each relaxed hop was traced from end to end, in steps that move no atom by more than about 1 Å, so a short one may have no points but its ends and its top. No frequencies were calculated. Each energy is a single point on 25 k-points, with a search for lower electronic states, extrapolated from a smearing of 0.15 eV. There the program solves a few k-points and interpolates to the rest, and the search's trials take a coarser mesh. The other methods are such single points on r²SCAN's deciding structures, on 25 k-points, scaled to their own volume of Ru: PBEsol (480 eV, lengths × 0.9954) and RPBE (480 eV, lengths × 1.0116). Lengths, charges and moments are r²SCAN's. A route is a chain of hops that carries Pb on without end, at least partly along the named direction, and its migration barrier is its highest point over that defect's lowest form. A guest and its vacancy or extra atom travel together, within about half the cell's width, so routes on which they part are left out. Each activation energy counts from the lowest state in its own cell, so where the interface binds the mover it can have a higher one than the crystal and still carry more. An activation energy adds the cost of forming that defect from the lowest state of Pb in the same cell, with the host's atoms taken from or given to the perfect crystal.", "known_errors": "In random cases without a gap, a second search, twice as hard and on another potential, changed the easiest direction's value by 0.03 eV on average (2% of the mean value), and by over 0.1 eV in 4 of 32, and the other direction's by 0.02 eV on average (1% of the mean value), and by over 0.1 eV in 3 of 32. In tests, mostly of metals' grain boundaries, a new search in a cell of about twice the area changed the easiest direction's value by 0.15 eV on average (8% of the mean value), and by over 0.1 eV in 7 of 12, and the other direction's by 0.13 eV on average (6% of the mean value), and by over 0.1 eV in 3 of 11. One ordered boundary or interface at 0 K isn't a real one, which is more disordered and has many routes.", "lab_check": "This sort missed its lab check, of activation energies along wires' interfaces. Differences between liners or caps were off by 0.39 eV, or 128% of their measured size. Real liners and caps are often amorphous, and ours are crystals.", "clean_interface": {"method": "r²SCAN", "surface_cells_of_wire_and_partner": [16, 13], "angle_between_their_shortest_lattice_vectors_deg": 13.9, "wire_strain_percent": 0, "partner_principal_strains_percent": [0.3, 0.3], "wire_thickness_A": 12.9, "partner_thickness_A": 9.5, "wire_atoms_in_a_full_layer": 16, "wire_atoms_added_at_the_interface": 0, "wires_outer_layers": [{"atoms": 16, "spacing_from_the_partners_first_layer_A": 2.24}], "pairs_across_the_interface": {"Ru-N": {"shortest_A": 3.45}, "Ru-Ti": {"shortest_A": 2.41, "within_3.67_A": {"pairs_per_nm2": 53.3, "mean_A": 2.99}}}, "work_of_separation_J_m2": 5.19, "work_of_parting_one_layer_within_the_wire_J_m2": 4.95, "found_by": "learned potentials' searches over translations and the number of the wire's atoms, with the lowest forms relaxed in r²SCAN. The orientation and termination were chosen, and the interface was kept sharp."}, "in_the_perfect_crystal": [{"defect": "Pb on a site", "searched": {"PET-MAD": {"starts": 5, "forms": 1}, "r²SCAN": {"forms": 1}}, "forms": [{"form": "A", "Pb": {"neighbours_A": {"Ru": [2.74, 2.74, 2.74, 2.74, 2.74, 2.74, 2.78, 2.78, 2.78, 2.78, 2.78, 2.78]}, "next_atom_beyond_those_A": 3.78, "Voronoi_volume_A3": 14.9, "from_the_nearest_Ru_site_A": 0.0, "Bader_charge_e": 0.35}, "over_the_lowest_form_eV": {"r²SCAN": 0.0}}], "lowest_form_over_the_lowest_state_of_Pb_here_eV": {"r²SCAN": 0.0, "PBEsol": 0.0, "RPBE": 0.0}}, {"defect": "Pb in place of Ru, with one Ru vacancy", "searched": {"PET-MAD": {"starts": 40, "forms": 11, "paths": 35}, "r²SCAN": {"forms": 3, "paths": 3, "further_tops_looked_at": 2}}, "forms": [{"form": "A", "Pb": {"neighbours_A": {"Ru": [2.67, 2.67, 2.7, 2.7, 2.78, 2.78, 2.8, 2.87, 2.87, 2.87, 2.87]}, "next_atom_beyond_those_A": 3.64, "Voronoi_volume_A3": 16.6, "from_the_nearest_Ru_site_A": 0.22, "Bader_charge_e": 0.34}, "emptiest_Ru_site_before_it_was_emptied": {"neighbours_A": {"Ru": [2.64, 2.64, 2.64, 2.64, 2.64, 2.64, 2.7, 2.7, 2.7, 2.7, 2.7, 2.7]}, "next_atom_beyond_those_A": 3.78, "Voronoi_volume_A3": 13.5}, "nearest_atom_to_that_site_now_A": 2.42, "Pb_to_that_A": 2.42, "over_the_lowest_form_eV": {"r²SCAN": 0.0}}, {"form": "B", "Pb": {"neighbours_A": {"Ru": [2.69, 2.69, 2.71, 2.73, 2.73, 2.73, 2.81, 2.81, 2.85, 2.85, 2.97]}, "next_atom_beyond_those_A": 3.64, "Voronoi_volume_A3": 16.5, "from_the_nearest_Ru_site_A": 0.19, "Bader_charge_e": 0.32}, "emptiest_Ru_site_before_it_was_emptied": {"neighbours_A": {"Ru": [2.64, 2.64, 2.64, 2.64, 2.64, 2.64, 2.7, 2.7, 2.7, 2.7, 2.7, 2.7]}, "next_atom_beyond_those_A": 3.78, "Voronoi_volume_A3": 13.5}, "nearest_atom_to_that_site_now_A": 2.52, "Pb_to_that_A": 2.52, "over_the_lowest_form_eV": {"r²SCAN": 0.1}}, {"form": "C", "Pb": {"neighbours_A": {"Ru": [2.73, 2.74, 2.74, 2.74, 2.74, 2.75, 2.78, 2.78, 2.78, 2.79, 2.79, 2.82]}, "next_atom_beyond_those_A": 3.76, "Voronoi_volume_A3": 15.0, "from_the_nearest_Ru_site_A": 0.01, "Bader_charge_e": 0.35}, "emptiest_Ru_site_before_it_was_emptied": {"neighbours_A": {"Ru": [2.64, 2.64, 2.64, 2.64, 2.64, 2.64, 2.7, 2.7, 2.7, 2.7, 2.7, 2.7]}, "next_atom_beyond_those_A": 3.78, "Voronoi_volume_A3": 13.5}, "nearest_atom_to_that_site_now_A": 2.52, "Pb_to_that_A": 4.64, "over_the_lowest_form_eV": {"r²SCAN": 0.74}}], "lowest_form_over_the_lowest_state_of_Pb_here_eV": {"r²SCAN": 2.02, "PBEsol": 2.22, "RPBE": 1.89}, "main_hops": [{"hop": 1, "between_forms": ["A", "A"], "atoms_that_move_A": [["Pb", 2.21]], "Pb_at_the_top": {"neighbours_A": {"Ru": [2.54, 2.54, 2.54, 2.54]}, "next_atom_beyond_those_A": 3.03, "Voronoi_volume_A3": 18.4, "Bader_charge_e": 0.46}, "top_over_its_two_ends_eV": {"r²SCAN": [0.72, 0.72]}, "top_over_the_lowest_form_eV": {"r²SCAN": 0.72}}, {"hop": 2, "between_forms": ["B", "C"], "atoms_that_move_A": [["Ru", 2.5]], "Ru_at_the_top": {"neighbours_A": {"Ru": [2.44, 2.44, 2.45, 2.49]}, "next_atom_beyond_those_A": 2.93, "Voronoi_volume_A3": 17.3, "Bader_charge_e": 0.06}, "top_over_its_two_ends_eV": {"r²SCAN": [2.46, 1.81]}, "top_over_the_lowest_form_eV": {"r²SCAN": 2.56}}], "lowest_route_in_any_direction": {"hops_in_a_repeat": 10, "repeat_A": 4.26, "highest_hop": 2, "migration_barrier_eV": {"r²SCAN": 2.56, "PBEsol": 2.64, "RPBE": 2.36}}}, {"defect": "Pb as an interstitial, or on a site beside an interstitial Ru atom", "not_calculated": "The learned potential put this defect's forms, and any routes that it found, over 1 eV above another's."}], "at_the_interface": [{"defect": "Pb on a site", "searched": {"PET-MAD": {"starts": 28, "forms": 12}, "r²SCAN": {"forms": 3}}, "forms": [{"form": "A", "Pb": {"height_A": -1.06, "neighbours_A": {"Ru": [2.75, 2.75, 2.77, 2.79, 2.8, 2.81, 2.81, 2.84, 2.88], "Ti": [2.78, 2.79, 3.03]}, "next_atom_beyond_those_A": 3.63, "Voronoi_volume_A3": 15.8, "from_the_nearest_Ru_site_A": 0.04, "Bader_charge_e": -0.16}, "over_the_lowest_form_eV": {"r²SCAN": 0.0}}], "lowest_form_over_the_lowest_state_of_Pb_here_eV": {"r²SCAN": 0.0, "PBEsol": 0.0, "RPBE": 0.0}}, {"defect": "Pb in place of Ru, with one Ru vacancy", "searched": {"PET-MAD": {"starts": 292, "forms": 262, "paths": 476}, "r²SCAN": {"forms": 16, "paths": 12, "further_tops_looked_at": 7}}, "forms": [{"form": "A", "Pb": {"height_A": -1.08, "neighbours_A": {"Ti": [2.67, 2.89, 3.32], "Ru": [2.7, 2.71, 2.72, 2.73, 2.81, 2.9, 3.0, 3.06]}, "next_atom_beyond_those_A": 3.48, "Voronoi_volume_A3": 17.3, "from_the_nearest_Ru_site_A": 0.27, "Bader_charge_e": -0.18}, "emptiest_Ru_site_before_it_was_emptied": {"height_A": -1.21, "neighbours_A": {"Ti": [2.41], "Ru": [2.59, 2.59, 2.63, 2.67, 2.67, 2.68, 2.68, 2.69, 2.75]}, "next_atom_beyond_those_A": 3.48, "Voronoi_volume_A3": 14.1}, "nearest_atom_to_that_site_now_A": 2.24, "Pb_to_that_A": 2.4, "over_the_lowest_form_eV": {"r²SCAN": 0.0}}, {"form": "B", "Pb": {"height_A": -1.07, "neighbours_A": {"Ru": [2.72, 2.73, 2.75, 2.77, 2.81, 2.87, 2.88, 3.09], "Ti": [2.75, 2.86, 2.98]}, "next_atom_beyond_those_A": 3.62, "Voronoi_volume_A3": 17.5, "from_the_nearest_Ru_site_A": 0.18, "Bader_charge_e": -0.21}, "emptiest_Ru_site_before_it_was_emptied": {"height_A": -1.08, "neighbours_A": {"Ru": [2.64, 2.65, 2.68, 2.68, 2.7, 2.7, 2.72, 2.74, 2.8], "Ti": [2.68, 2.7, 3.03]}, "next_atom_beyond_those_A": 3.63, "Voronoi_volume_A3": 14.2}, "nearest_atom_to_that_site_now_A": 2.54, "Pb_to_that_A": 2.54, "over_the_lowest_form_eV": {"r²SCAN": 0.87}}, {"form": "C", "Pb": {"height_A": -1.08, "neighbours_A": {"Ru": [2.72, 2.73, 2.76, 2.77, 2.8, 2.87, 2.91, 2.93], "Ti": [2.74, 2.8, 3.12]}, "next_atom_beyond_those_A": 3.6, "Voronoi_volume_A3": 17.3, "from_the_nearest_Ru_site_A": 0.12, "Bader_charge_e": -0.2}, "emptiest_Ru_site_before_it_was_emptied": {"height_A": -1.08, "neighbours_A": {"Ru": [2.64, 2.65, 2.68, 2.68, 2.7, 2.7, 2.72, 2.74, 2.8], "Ti": [2.68, 2.7, 3.03]}, "next_atom_beyond_those_A": 3.63, "Voronoi_volume_A3": 14.2}, "nearest_atom_to_that_site_now_A": 2.58, "Pb_to_that_A": 2.58, "over_the_lowest_form_eV": {"r²SCAN": 0.91}}, {"form": "D", "Pb": {"height_A": -1.09, "neighbours_A": {"Ru": [2.64, 2.69, 2.76, 2.82, 2.86, 2.93, 2.97, 2.98], "Ti": [2.65, 2.98, 3.16]}, "next_atom_beyond_those_A": 3.6, "Voronoi_volume_A3": 17.8, "from_the_nearest_Ru_site_A": 0.28, "Bader_charge_e": -0.17}, "emptiest_Ru_site_before_it_was_emptied": {"height_A": -1.08, "neighbours_A": {"Ru": [2.64, 2.65, 2.68, 2.68, 2.7, 2.7, 2.72, 2.74, 2.8], "Ti": [2.68, 2.7, 3.03]}, "next_atom_beyond_those_A": 3.63, "Voronoi_volume_A3": 14.2}, "nearest_atom_to_that_site_now_A": 2.46, "Pb_to_that_A": 2.46, "over_the_lowest_form_eV": {"r²SCAN": 1.02}}, {"form": "E", "Pb": {"height_A": -1.08, "neighbours_A": {"Ti": [2.66, 3.02, 3.05], "Ru": [2.69, 2.75, 2.77, 2.79, 2.82, 2.84, 2.84, 2.84, 2.88]}, "next_atom_beyond_those_A": 3.65, "Voronoi_volume_A3": 15.9, "from_the_nearest_Ru_site_A": 0.13, "Bader_charge_e": -0.13}, "emptiest_Ru_site_before_it_was_emptied": {"height_A": -1.1, "neighbours_A": {"Ti": [2.55, 2.86], "Ru": [2.64, 2.65, 2.65, 2.66, 2.67, 2.68, 2.73, 2.73, 2.79]}, "next_atom_beyond_those_A": 3.27, "Voronoi_volume_A3": 14.3}, "nearest_atom_to_that_site_now_A": 2.4, "Pb_to_that_A": 4.53, "over_the_lowest_form_eV": {"r²SCAN": 1.25}}], "lowest_form_over_the_lowest_state_of_Pb_here_eV": {"r²SCAN": 1.17, "PBEsol": 1.29, "RPBE": 1.08}, "main_hops": [{"hop": 1, "between_forms": ["B", "C"], "atoms_that_move_A": [["Pb", 2.42]], "Pb_at_the_top": {"height_A": -1.06, "neighbours_A": {"Ru": [2.55, 2.58, 2.66, 2.89, 2.98], "Ti": [2.63, 3.01, 3.16]}, "next_atom_beyond_those_A": 3.44, "Voronoi_volume_A3": 19.3, "Bader_charge_e": -0.06}, "top_over_its_two_ends_eV": {"r²SCAN": [0.78, 0.75]}, "top_over_the_lowest_form_eV": {"r²SCAN": 1.65}}, {"hop": 2, "between_forms": ["E", "D"], "atoms_that_move_A": [["Ru", 2.52]], "Ru_at_the_top": {"height_A": -0.95, "neighbours_A": {"Ti": [2.52, 2.65], "Ru": [2.53, 2.56, 2.58]}, "next_atom_beyond_those_A": 3.0, "Voronoi_volume_A3": 17.1, "Bader_charge_e": -0.66}, "top_over_its_two_ends_eV": {"r²SCAN": [1.19, 1.42]}, "top_over_the_lowest_form_eV": {"r²SCAN": 2.44}}, {"hop": 3, "between_forms": ["one that isn't listed", "C"], "atoms_that_move_A": [["Ru", 2.57]], "Ru_at_the_top": {"height_A": -0.88, "neighbours_A": {"Ru": [2.47, 2.52, 2.57], "Ti": [2.54, 2.55]}, "next_atom_beyond_those_A": 2.83, "Voronoi_volume_A3": 17.6, "Bader_charge_e": -0.65}, "top_over_the_lowest_form_eV": {"r²SCAN": 2.45}}, {"hop": 4, "between_forms": ["C", "one that isn't listed"], "atoms_that_move_A": [["Ru", 2.51]], "Ru_at_the_top": {"height_A": -0.96, "neighbours_A": {"Ti": [2.5, 2.68, 3.1], "Ru": [2.5, 2.52, 2.66, 2.92, 3.05, 3.08]}, "next_atom_beyond_those_A": 3.28, "Voronoi_volume_A3": 17.3, "Bader_charge_e": -0.66}, "top_over_the_lowest_form_eV": {"r²SCAN": 2.48}}, {"hop": 5, "between_forms": ["one that isn't listed", "one that isn't listed"], "atoms_that_move_A": [["Ru", 2.67]], "Ru_at_the_top": {"height_A": -0.87, "neighbours_A": {"Ti": [2.39, 2.8, 2.8], "Ru": [2.52, 2.59, 3.07], "Pb": [2.64]}, "next_atom_beyond_those_A": 3.21, "Voronoi_volume_A3": 17.8, "Bader_charge_e": -0.75}, "top_over_the_lowest_form_eV": {"r²SCAN": 2.48}}], "lowest_route_along_[2-1-10]": {"hops_in_a_repeat": 27, "repeat_A": {"[2-1-10]": 5.41, "[01-10]": 9.37}, "highest_hop": 5, "migration_barrier_eV": {"r²SCAN": 2.48, "PBEsol": 2.59, "RPBE": 2.32}}, "lowest_route_along_[01-10]": {"hops_in_a_repeat": 27, "repeat_A": {"[2-1-10]": 5.41, "[01-10]": 9.37}, "highest_hop": 5, "migration_barrier_eV": {"r²SCAN": 2.48, "PBEsol": 2.59, "RPBE": 2.32}}}, {"defect": "Pb as an interstitial, or on a site beside an interstitial Ru atom", "not_calculated": "The learned potential put this defect's forms, and any routes that it found, over 1 eV above another's."}], "result": {"in the perfect crystal": {"carried_in_r²SCAN_by": "Pb in place of Ru, with one Ru vacancy", "activation_energy_eV": {"r²SCAN": 4.58, "PBEsol": 4.86, "RPBE": 4.25}}, "along [2-1-10]": {"carried_in_r²SCAN_by": "Pb in place of Ru, with one Ru vacancy", "activation_energy_eV": {"r²SCAN": 3.64, "PBEsol": 3.88, "RPBE": 3.4}}, "along [01-10]": {"carried_in_r²SCAN_by": "Pb in place of Ru, with one Ru vacancy", "activation_energy_eV": {"r²SCAN": 3.64, "PBEsol": 3.88, "RPBE": 3.4}}, "segregation_energy_eV_negative_if_bound": {"r²SCAN": -1.04, "PBEsol": -1.16, "RPBE": -1.0}, "easiest_top_over_the_lowest_state_in_the_perfect_crystal_eV": {"r²SCAN": 2.6, "PBEsol": 2.72, "RPBE": 2.39}, "easiest_direction_less_the_perfect_crystal_eV": {"r²SCAN": -0.93, "PBEsol": -0.98, "RPBE": -0.85}, "agreement": "The methods agree on the sign. In r²SCAN, PBEsol and RPBE the activation energy is lower along the interface. They span 0.13 eV, or 13% of the largest.", "with_the_segregation_energy_counted": {"about": "That difference plus the segregation energy is the change in the activation energy of the flux of Pb, while it's dilute and in equilibrium with the perfect crystal. A strongly bound one soon fills its sites, and then gains less.", "easiest_direction_less_the_perfect_crystal_eV": {"r²SCAN": -1.97, "PBEsol": -2.14, "RPBE": -1.86}, "agreement": "The methods agree on the sign. In r²SCAN, PBEsol and RPBE that flux has a lower activation energy along the interface. They span 0.28 eV, or 13% of the largest."}, "log10_rates": {"about": "The common logarithm of (kT/h) exp(−E/kT), per second, with that activation energy as E. The prefactor is assumed, and entropies and correlation are left out, so it may be off by a few powers of ten.", "at_100_C": {"easiest direction": {"r²SCAN": -36.3, "PBEsol": -39.5, "RPBE": -33.0, "spread": 6.5}, "perfect crystal": {"r²SCAN": -49.0, "PBEsol": -52.7, "RPBE": -44.5, "spread": 8.2}}, "at_400_C": {"easiest direction": {"r²SCAN": -14.1, "PBEsol": -15.9, "RPBE": -12.3, "spread": 3.6}, "perfect crystal": {"r²SCAN": -21.1, "PBEsol": -23.2, "RPBE": -18.7, "spread": 4.5}}}}, "structures": {"of": "Pb in place of Ru, with one Ru vacancy, at the interface, relaxed in r²SCAN", "cell_A": [[10.8172, 0.0, 0.0], [-5.4086, 9.368, 0.0], [5.4086, -3.1227, 22.3658]], "interface_at_z_A": 11.18, "symbols": "N N N N N N N N N N N N N Ti Ti Ti Ti Ti Ti Ti Ti Ti Ti Ti Ti Ti Ru Ru Ru Ru Ru Ru Ru Ru Ru Ru Ru Ru Ru Ru Ru Ru Ti Ti Ti Ti Ti Ti Ti Ti Ti Ti Ti Ti Ti N N N N N N N N N N N N N Ti Ti Ti Ti Ti Ti Ti Ti Ti Ti Ti Ti Ti N N N N N N N N N N N N N Ti Ti Ti Ti Ti Ti Ti Ti Ti Ti Ti Ti Ti Ru Ru Ru Ru Ru Ru Ru Ru Ru Ru Ru Ru Ru Ru Ru Ru Ru Ru Ru Ru Ru Ru Ru Ru Ru Ru Ru Ru Ru Ru Ru Ru Ru Ru Ru Ru Ru Ru Ru Ru Ru Ru Ru Ru Ru Ru Ru Ru Ru Ru Ru Ru Ru Ru Ru Ru Ru Ru Ru Ru Ru Ru Ru Ru Ru Ru Ru Ru Ru Ru Ru Ru Ru Ru Ru Ru Ru Ru Pb", "lowest_form_A": [[9.99, 3.34, 18.35], [12.06, 1.21, 18.32], [2.09, 4.08, 18.36], [14.12, -0.96, 18.36], [4.12, 1.94, 18.35], [5.0, 4.84, 18.37], [0.02, 6.22, 18.4], [6.19, -0.24, 18.4], [7.04, 2.65, 18.37], [7.91, 5.51, 18.37], [8.33, -2.35, 18.4], [9.15, 0.51, 18.36], [11.24, -1.65, 18.35], [8.7, 2.21, 19.55], [10.82, 0.04, 19.5], [11.66, 2.86, 19.5], [12.87, -2.19, 19.55], [2.87, 0.72, 19.5], [3.78, 3.61, 19.55], [9.57, 5.0, 19.54], [4.91, -1.5, 19.53], [5.77, 1.47, 19.54], [6.65, 4.33, 19.54], [1.76, 5.74, 19.53], [7.88, -0.61, 19.53], [4.61, 6.52, 19.54], [1.18, 5.91, 21.86], [5.34, -1.08, 21.86], [3.97, 1.2, 21.75], [2.53, 3.52, 21.76], [3.86, 5.81, 21.76], [8.02, -1.2, 21.86], [6.76, 1.18, 21.76], [5.32, 3.51, 21.74], [6.6, 5.89, 21.74], [10.68, -1.15, 21.75], [9.41, 1.17, 21.76], [8.02, 3.59, 21.74], [9.32, 6.0, 21.76], [13.42, -1.06, 21.76], [12.06, 1.21, 21.77], [10.7, 3.58, 21.75], [7.53, 7.24, 12.27], [9.52, 5.1, 12.29], [5.01, -1.39, 12.34], [0.75, 2.98, 12.32], [1.66, 5.82, 12.33], [7.89, -0.78, 12.43], [2.96, 0.84, 12.29], [3.74, 3.68, 12.3], [4.61, 6.48, 12.3], [10.86, -0.02, 12.14], [5.81, 1.53, 12.3], [6.64, 4.37, 12.32], [8.69, 2.23, 12.35], [-1.65, 6.76, 13.5], [0.39, 4.63, 13.49], [1.23, 7.47, 13.53], [2.46, 2.48, 13.45], [3.32, 5.34, 13.49], [9.6, -1.17, 13.45], [4.57, 0.28, 13.49], [5.39, 3.18, 13.48], [6.27, 6.05, 13.47], [12.49, -0.43, 13.4], [7.46, 0.97, 13.48], [8.3, 3.88, 13.48], [10.38, 1.69, 13.42], [7.92, 5.56, 14.68], [9.97, 3.4, 14.68], [0.0, 6.28, 14.69], [12.04, 1.24, 14.62], [2.07, 4.12, 14.68], [2.92, 7.0, 14.7], [3.32, -0.93, 14.66], [4.14, 1.96, 14.68], [4.99, 4.85, 14.69], [11.23, -1.64, 14.64], [6.22, -0.21, 14.7], [7.05, 2.65, 14.68], [9.16, 0.51, 14.65], [9.56, 5.06, 15.93], [11.64, 2.9, 15.9], [1.66, 5.79, 15.94], [2.9, 0.75, 15.9], [3.74, 3.64, 15.92], [4.59, 6.52, 15.92], [4.98, -1.42, 15.94], [5.8, 1.47, 15.93], [6.65, 4.35, 15.92], [12.9, -2.14, 15.91], [7.9, -0.69, 15.94], [8.72, 2.18, 15.91], [10.81, 0.02, 15.89], [8.31, 3.84, 17.16], [10.39, 1.69, 17.15], [0.41, 4.57, 17.17], [12.48, -0.46, 17.15], [2.48, 2.42, 17.15], [3.33, 5.31, 17.17], [9.15, 6.73, 17.17], [4.56, 0.25, 17.17], [5.38, 3.15, 17.16], [6.25, 6.03, 17.16], [6.65, -1.91, 17.2], [7.47, 0.98, 17.16], [9.56, -1.18, 17.16], [10.68, 0.43, 1.59], [9.36, 2.76, 1.54], [8.01, 5.09, 1.52], [6.64, 7.44, 1.54], [2.59, 0.38, 1.58], [1.27, 2.76, 1.59], [-0.08, 5.09, 1.53], [-1.46, 7.41, 1.53], [5.28, 0.39, 1.53], [3.95, 2.74, 1.55], [2.61, 5.11, 1.54], [1.24, 7.44, 1.5], [7.98, 0.42, 1.54], [6.64, 2.75, 1.52], [5.3, 5.11, 1.52], [3.94, 7.46, 1.53], [9.33, -0.38, 3.65], [8.0, 1.97, 3.65], [6.65, 4.3, 3.64], [5.29, 6.64, 3.65], [1.24, -0.39, 3.67], [-0.11, 1.97, 3.68], [-1.46, 4.31, 3.64], [-2.82, 6.63, 3.64], [3.95, -0.4, 3.65], [2.6, 1.96, 3.68], [1.25, 4.31, 3.66], [-0.1, 6.64, 3.64], [6.64, -0.39, 3.64], [5.3, 1.95, 3.65], [3.95, 4.3, 3.65], [2.59, 6.64, 3.64], [8.0, 0.39, 5.81], [6.65, 2.73, 5.8], [5.3, 5.06, 5.82], [3.94, 7.39, 5.78], [10.71, 0.39, 5.78], [9.36, 2.75, 5.8], [7.99, 5.07, 5.82], [6.64, 7.4, 5.81], [2.6, 0.37, 5.8], [1.24, 2.71, 5.82], [-0.11, 5.07, 5.82], [-1.47, 7.4, 5.82], [5.3, 0.38, 5.81], [3.97, 2.71, 5.83], [2.6, 5.06, 5.83], [1.24, 7.4, 5.8], [9.4, -0.46, 7.82], [8.03, 1.99, 7.88], [6.65, 4.26, 7.95], [5.26, 6.6, 7.95], [12.01, -0.4, 7.89], [10.7, 1.9, 7.94], [9.34, 4.3, 7.93], [7.97, 6.62, 7.92], [3.95, -0.43, 7.9], [2.61, 1.9, 7.91], [1.24, 4.25, 7.92], [-0.12, 6.63, 7.92], [6.64, -0.42, 7.89], [5.34, 1.91, 7.95], [3.95, 4.24, 7.93], [2.58, 6.6, 7.94], [6.66, 2.76, 10.13], [5.28, 5.01, 10.09], [3.88, 7.3, 10.11], [9.52, 2.9, 10.14], [7.96, 5.12, 10.09], [6.52, 7.46, 10.05], [2.56, 0.28, 9.97], [1.29, 2.62, 10.0], [-0.04, 5.12, 10.04], [-1.47, 7.37, 10.07], [5.24, 0.28, 10.1], [3.99, 2.6, 10.09], [2.57, 4.96, 10.07], [1.21, 7.35, 10.07], [8.29, 0.47, 10.1]], "top_of_the_easiest_route_A": [[9.99, 3.34, 18.35], [12.06, 1.21, 18.32], [2.09, 4.08, 18.36], [14.12, -0.96, 18.36], [4.12, 1.94, 18.35], [5.0, 4.84, 18.37], [0.02, 6.22, 18.4], [6.19, -0.24, 18.4], [7.04, 2.65, 18.37], [7.91, 5.51, 18.37], [8.33, -2.35, 18.4], [9.15, 0.51, 18.36], [11.24, -1.65, 18.35], [8.7, 2.21, 19.55], [10.82, 0.04, 19.5], [11.66, 2.86, 19.5], [12.87, -2.19, 19.55], [2.87, 0.72, 19.5], [3.78, 3.61, 19.55], [9.57, 5.0, 19.54], [4.91, -1.5, 19.53], [5.77, 1.47, 19.54], [6.65, 4.33, 19.54], [1.76, 5.74, 19.53], [7.88, -0.61, 19.53], [4.61, 6.52, 19.54], [1.18, 5.91, 21.86], [5.34, -1.08, 21.86], [3.97, 1.2, 21.75], [2.53, 3.52, 21.76], [3.86, 5.81, 21.76], [8.02, -1.2, 21.86], [6.76, 1.18, 21.76], [5.32, 3.51, 21.74], [6.6, 5.89, 21.74], [10.68, -1.15, 21.75], [9.41, 1.17, 21.76], [8.02, 3.59, 21.74], [9.32, 6.0, 21.76], [13.42, -1.06, 21.76], [12.06, 1.21, 21.77], [10.7, 3.58, 21.75], [7.41, 7.22, 12.12], [9.47, 5.07, 12.28], [4.96, -1.4, 12.3], [0.67, 2.93, 12.34], [1.57, 5.78, 12.33], [7.81, -0.72, 12.3], [2.89, 0.81, 12.34], [3.66, 3.65, 12.29], [4.5, 6.46, 12.31], [10.73, -0.11, 12.5], [5.8, 1.49, 12.31], [6.59, 4.32, 12.29], [8.65, 2.17, 12.32], [-1.73, 6.75, 13.43], [0.34, 4.58, 13.5], [1.18, 7.45, 13.5], [2.41, 2.45, 13.48], [3.24, 5.29, 13.51], [9.47, -1.23, 13.51], [4.52, 0.27, 13.46], [5.34, 3.15, 13.46], [6.2, 6.02, 13.43], [12.46, -0.48, 13.44], [7.41, 0.95, 13.5], [8.26, 3.85, 13.46], [10.31, 1.66, 13.49], [7.87, 5.54, 14.65], [9.92, 3.36, 14.68], [-0.05, 6.25, 14.68], [12.01, 1.21, 14.68], [2.02, 4.09, 14.68], [2.85, 6.98, 14.69], [3.26, -0.96, 14.64], [4.11, 1.95, 14.68], [4.93, 4.82, 14.68], [11.2, -1.7, 14.69], [6.17, -0.24, 14.68], [7.0, 2.66, 14.69], [9.07, 0.48, 14.7], [9.53, 5.05, 15.92], [11.61, 2.89, 15.92], [1.62, 5.78, 15.94], [2.88, 0.73, 15.9], [3.71, 3.62, 15.92], [4.54, 6.49, 15.93], [4.95, -1.44, 15.93], [5.78, 1.45, 15.93], [6.62, 4.34, 15.91], [12.88, -2.16, 15.91], [7.85, -0.72, 15.94], [8.69, 2.17, 15.92], [10.78, 0.0, 15.92], [8.3, 3.84, 17.16], [10.38, 1.68, 17.16], [0.4, 4.57, 17.17], [12.47, -0.47, 17.16], [2.47, 2.42, 17.16], [3.32, 5.3, 17.17], [9.14, 6.73, 17.16], [4.55, 0.24, 17.17], [5.37, 3.14, 17.16], [6.24, 6.02, 17.15], [6.64, -1.91, 17.2], [7.45, 0.97, 17.16], [9.55, -1.19, 17.17], [10.72, 0.45, 1.59], [9.39, 2.78, 1.55], [8.04, 5.11, 1.52], [6.67, 7.46, 1.55], [2.62, 0.4, 1.58], [1.3, 2.78, 1.58], [-0.05, 5.11, 1.52], [-1.42, 7.43, 1.52], [5.31, 0.41, 1.53], [3.98, 2.76, 1.55], [2.65, 5.13, 1.52], [1.27, 7.46, 1.5], [8.01, 0.44, 1.53], [6.67, 2.76, 1.52], [5.33, 5.12, 1.52], [3.97, 7.48, 1.54], [9.4, -0.35, 3.66], [8.05, 1.99, 3.64], [6.71, 4.33, 3.64], [5.35, 6.67, 3.65], [1.29, -0.36, 3.68], [-0.05, 2.01, 3.67], [-1.4, 4.34, 3.64], [-2.76, 6.66, 3.63], [4.01, -0.37, 3.65], [2.67, 1.98, 3.67], [1.32, 4.35, 3.65], [-0.04, 6.67, 3.64], [6.7, -0.36, 3.65], [5.36, 1.98, 3.65], [4.01, 4.33, 3.65], [2.65, 6.68, 3.63], [8.1, 0.44, 5.8], [6.75, 2.76, 5.82], [5.39, 5.09, 5.79], [4.04, 7.45, 5.8], [10.78, 0.44, 5.8], [9.41, 2.8, 5.78], [8.09, 5.12, 5.81], [6.73, 7.43, 5.79], [2.68, 0.42, 5.79], [1.36, 2.79, 5.78], [-0.02, 5.12, 5.8], [-1.38, 7.44, 5.8], [5.4, 0.42, 5.82], [4.04, 2.76, 5.82], [2.69, 5.12, 5.81], [1.34, 7.46, 5.8], [9.48, -0.41, 7.9], [8.15, 2.0, 7.93], [6.76, 4.32, 7.95], [5.41, 6.66, 7.87], [12.16, -0.41, 7.84], [10.82, 2.12, 7.81], [9.46, 4.36, 7.9], [8.07, 6.71, 7.89], [4.07, -0.38, 7.89], [2.7, 1.96, 7.93], [1.37, 4.35, 7.91], [0.02, 6.67, 7.9], [6.8, -0.35, 7.93], [5.43, 1.97, 7.92], [4.07, 4.29, 7.93], [2.73, 6.71, 7.91], [8.14, 0.43, 10.14], [6.83, 2.73, 10.1], [5.39, 5.0, 10.05], [5.3, 7.51, 10.31], [9.43, 3.02, 10.15], [8.06, 5.23, 10.05], [2.76, 0.26, 10.03], [1.63, 3.01, 10.12], [0.1, 5.15, 10.07], [-1.29, 7.42, 10.0], [5.46, 0.36, 10.04], [4.12, 2.59, 10.09], [2.8, 5.26, 10.04], [1.34, 7.44, 10.07], [10.9, 0.76, 10.04]]}, "run_times": ["search for forms and paths on the learned potential PET-MAD, 14 runs (95 to 187 atoms): 2 to 4,351 s each on 8 vCPUs (AMD EPYC, Intel Xeon).", "search for forms and paths on the learned potential PET-MAD, 2 runs (186 to 188 atoms): 2,861 to 10,172 s each on 16 vCPUs (AMD EPYC).", "force constants on the learned potential PET-MAD, from which DFT's optimiser starts, 9 runs (186 to 187 atoms): 80 to 380 s each on 8 vCPUs (AMD EPYC, Intel Xeon).", "r²SCAN relaxations of forms, paths and saddles in the DFT code, 12 runs (186 to 187 atoms): 16 to 138 s each on one H100.", "r²SCAN single point, with a search for lower electronic states, in the DFT code, 11 runs (186 to 187 atoms): 75 to 93 s each on one H100.", "PBEsol stresses of the perfect crystal, for its lattice, in the DFT code (2 atoms): 13 s on 16 vCPUs (AMD EPYC).", "PBEsol single point, with a search for lower electronic states, in the DFT code, 4 runs (186 to 187 atoms): 41 to 59 s each on one H100.", "RPBE stresses of the perfect crystal, for its lattice, in the DFT code (2 atoms): 13 s on 16 vCPUs (AMD EPYC).", "RPBE single point, with a search for lower electronic states, in the DFT code, 4 runs (186 to 187 atoms): 43 to 49 s each on one H100.", "r²SCAN single point, with a search for lower electronic states, in the DFT code (187 atoms): 119 s on one H200.", "PBEsol single point, with a search for lower electronic states, in the DFT code (187 atoms): 71 s on one H200.", "RPBE single point, with a search for lower electronic states, in the DFT code (187 atoms): 74 s on one H200.", "r²SCAN relaxations of forms, paths and saddles in the DFT code, 7 runs (95 to 96 atoms): 222 to 730 s each on 8 vCPUs (AMD EPYC 9755).", "r²SCAN single point, with a search for lower electronic states, in the DFT code, 7 runs (95 to 96 atoms): 584 to 1,867 s each on 8 vCPUs (AMD EPYC, AMD EPYC 9755).", "PBEsol single point, with a search for lower electronic states, in the DFT code, 4 runs (95 to 96 atoms): 355 to 783 s each on 8 vCPUs (AMD EPYC, AMD EPYC 9755).", "RPBE single point, with a search for lower electronic states, in the DFT code, 4 runs (95 to 96 atoms): 338 to 1,221 s each on 8 vCPUs (AMD EPYC, AMD EPYC 9755)."]}